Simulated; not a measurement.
{"formula": "Sr2ZnF6", "space_group": "Cmce", "property": "surface energy and band edges", "of": {"face": "(1 1 2)", "terminations": ["SrF (out of SrF2), with F at 0.20 Å, ZnF2 at 0.43 Å, F at 0.65 Å, SrF2 at 0.89 Å and F at 1.16 Å beneath it as cut", "F (out of SrF2), with F at 0.21 Å and Sr at 0.33 Å beneath it as cut"]}, "method": {"name": "r²SCAN on a slab, with HSE06 for the band edges that are marked so", "program": "dft", "known_error": "In our tests on ten faces, ionisation energies were on average 0.4 eV off in HSE06 and 0.8 in r²SCAN, and up to 1.1 and 1.7 too low (MgO), and seven faces' affinities 0.3 and 0.4 eV off on average, and up to 0.9 and 1.2; the surface energy is untested."}, "notes": ["The band edges are the crystal's own, and leave out the face's states in the gap, which either side may hold.", "The cut shares one plane's atoms unevenly between the two sides, and a face that ends in a whole plane can have very different values.", "The cut breaks 19.0 Sr–F (2.39 to 2.88 Å) and 5.0 Zn–F (1.92 to 2.09 Å) bonds per nm², for the two new faces together.", "The slab's two sides differ, so its energy and stress are their means, and any pair of numbers is in the order of the terminations.", "The slab is bare and stoichiometric. A learned potential (PET-OMat) chose its cut and starting positions, from which r²SCAN relaxed it, with its middle held. A reconstruction may have been missed.", "The remaining notes are on the crystal's structure and ground state.", "The gap of a halide in r²SCAN is typically 25 to 35% too narrow, by our tests."], "caution": "Some of these results are doubtful; see the notes after them.", "values": {"mean_surface_energy_J_per_m2": 0.63, "ionisation_energy_eV": [7.19, 7.18], "electron_affinity_eV": [1.64, 1.63], "ionisation_energy_hse06_eV": [8.52, 8.5], "electron_affinity_hse06_eV": [1.27, 1.25], "empty_surface_states_below_conduction_bottom_eV": 0.24, "mean_tensile_surface_stress_averaged_over_directions_N_per_m": 0.5, "outer_atoms_move_out_from_slab_middle_A": [{"F": -0.05, "Sr": -0.36}, {"F": -0.5}]}, "structure": {"cell": {"a": 5.466, "b": 15.97, "c": 5.764}, "sites": [["Sr", "8f", 0, 0.1586, 0.4989], ["Zn", "4a", 0, 0, 0], ["F", "8e", 0.25, 0.0414, 0.25], ["F", "8e", 0.25, 0.2428, 0.25], ["F", "8f", 0, 0.1147, 0.8986]], "relaxed_in": "r²SCAN", "starting_structure": "a calculated one from the Alexandria database", "slab": {"atoms": 126, "thickness_A": 17.6, "surface_cell": {"a": 8.44, "b": 12.36, "gamma": 106.6}}}, "ground_state": {"method": "r²SCAN", "program": "dft", "energy_above_hull_meV_per_atom": 31, "magnetic_order": "none"}, "notes_on_the_results": {"notes": ["Relaxing forms new Sr–F bonds of 2.35 Å in place of severed ones.", "It moves F atoms by up to 2.6 Å, so the values are of a face that has rearranged, and may no longer end as it was cut.", "Relaxed in a learned potential, the crystal itself gains a little by distorting, which may have lowered this surface energy by up to 0.04 J/m²."]}, "run_times": {"this_property": ["The learned potential PET-OMat, first guess at the structure, which DFT may not use (18 atoms): 12 s on 4 vCPUs (AMD EPYC).", "The learned potential PET-OMat, screening and relaxations of candidate slabs, 4 runs (at most 128 atoms): from 2.8 min (1 face) to 13 min (13 faces) on 16 vCPUs, summing to 22 min.", "r²SCAN single point, 13 runs: from 18 s (72 atoms, 3 k-points, cell with vacuum) to 6.4 min (108 atoms, 40 k-points, cell with vacuum) on 16 vCPUs (AMD EPYC), summing to 18 min.", "r²SCAN single point, 5 runs: from 13 s (18 atoms, 4×4×4 k-mesh) to 45 s (36 atoms, 16 k-points, cell with vacuum) on 4 vCPUs (AMD EPYC), summing to 2.0 min.", "r²SCAN relaxation in a fixed cell, 6 runs (cell with vacuum): from 14 s (36 atoms, 9 k-points, 6 steps) to 2.5 min (126 atoms, 4 k-points, 8 steps) on 16 vCPUs, summing to 7.0 min.", "r²SCAN single point with band energies, 3 runs (cell with vacuum): from 78 s (54 atoms, 16 k-points, bands at 28 k-points) to 3.6 min (126 atoms, 6 k-points, bands at 17 k-points) on 16 vCPUs, summing to 8.2 min.", "r²SCAN single point with band energies (18 atoms, 36 k-points, bands at 1 k-point): 10 s on 4 vCPUs (AMD EPYC).", "HSE06 single point with band energies (18 atoms, 36 k-points, bands at 1 k-point): 16 s on 16 vCPUs (AMD EPYC).", "HSE06 single point with band energies (18 atoms, 36 k-points, bands at 1 k-point): 27 s on 16 vCPUs (AMD EPYC).", "HSE06 single point, 3 runs (cell with vacuum): from 45 s (36 atoms, 9 k-points) to 77 s (72 atoms, 3 k-points) on 16 vCPUs (AMD EPYC), summing to 3.2 min.", "Together these used 16 vCPU-hours.", "These runs were for 4 cuts of its faces together."]}}